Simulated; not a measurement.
{"formula": "Ba2YGaTe5", "space_group": "Cmc2_1", "property": "surface energy and band edges", "of": {"face": "(0 2 1)", "terminations": ["half a plane of Te, with Te at 0.42 Å and Ba2Te at 1.54 Å beneath it as cut", "half a plane of Te, with Te at 0.34 Å and Ba at 1.37 Å beneath it as cut"]}, "method": {"name": "r²SCAN+rVV10 on a slab, with HSE06 for the band edges that are marked so", "program": "dft", "known_error": "We haven't tested such a face's values against measurement."}, "notes": ["The surface stress is rough: in our test on one face of a metal, it went from 0.8 to 1.9 N/m with the mesh and the thickness.", "The cut leaves half of one plane on each side, and a face that ends in a whole plane can have very different values.", "The cut breaks 11.6 Ba–Te (3.42 to 3.97 Å) and 0.6 Ga–Te (2.58 Å) bonds per nm², for the two new faces together.", "The slab's two sides differ, so its energy and stress are their means, and any pair of numbers is in the order of the terminations.", "The slab is bare and stoichiometric. A learned potential (PET-OMat) chose its cut and starting positions, from which r²SCAN+rVV10 relaxed it, with its middle held. A reconstruction may have been missed.", "The remaining notes are on the crystal's structure and ground state.", "Without spin–orbit coupling, a narrow gap in r²SCAN+rVV10 of a compound of Sb, Te, Hg or Tl can be too wide as well as too narrow.", "With spin–orbit coupling a gap in r²SCAN+rVV10 is usually too narrow, so it needn't be nearer the real one than the gap without."], "caution": "Some of these results are doubtful; see the notes after them.", "values": {"mean_surface_energy_J_per_m2": 0.71, "ionisation_energy_eV": null, "electron_affinity_eV": null, "mean_tensile_surface_stress_averaged_over_directions_N_per_m": 0.0, "outer_atoms_move_out_from_slab_middle_A": [{"Te": -0.21}, {"Te": 0.06}]}, "structure": {"cell": {"a": 4.467, "b": 20.16, "c": 14.149}, "sites": [["Ba", "4a", 0, 0.1215, 0], ["Ba", "4a", 0, 0.1268, 0.3612], ["Y", "4a", 0, 0.204, 0.6625], ["Ga", "4a", 0, 0.4405, 0.2609], ["Te", "4a", 0, 0.0439, 0.653], ["Te", "4a", 0, 0.2969, 0.0175], ["Te", "4a", 0, 0.3126, 0.3168], ["Te", "4a", 0, 0.3518, 0.6795], ["Te", "4a", 0, 0.4984, 0.9207]], "relaxed_in": "r²SCAN+rVV10", "starting_structure": "a measured one from the Crystallography Open Database", "slab": {"atoms": 108, "thickness_A": 24.6, "surface_cell": {"a": 8.93, "b": 17.52, "gamma": 82.7}}}, "ground_state": {"method": "r²SCAN+rVV10", "program": "dft", "energy_above_hull_meV_per_atom": 0, "magnetic_order": "none"}, "notes_on_the_results": {"notes": ["Once relaxed, the slab seems to have an electric field inside, which tilts its levels from one face to the other. So its levels are unreliable, and aren't given as values.", "Relaxing forms new Te–Te bonds of 2.72 Å.", "It moves Te atoms by up to 2.6 Å, so the values are of a face that has rearranged, and may no longer end as it was cut.", "The slab has next to no gap, because its faces have states of their own or charge passes between them. Moments or a larger reconstruction could open a gap and lower the energy.", "The values leave out spin–orbit coupling, which takes the crystal's gap from 0.70 to 0.47 eV, and can move both band edges.", "Another cut of this face, which the learned potential puts about as low or lower, wasn't calculated to the end or failed a check."]}, "run_times": {"this_property": ["The learned potential PET-OMat, first guess at the structure, which DFT may not use (18 atoms): 10 s on 4 vCPUs (AMD EPYC).", "The learned potential PET-OMat, screening and relaxations of candidate slabs, 4 runs (at most 128 atoms): from 56 s (1 face) to 6.5 min (15 faces) on 16 vCPUs, summing to 10 min.", "r²SCAN+rVV10 relaxation in a fixed cell, 2 runs (36 atoms, 10 k-points, cell with vacuum): 8.0 min (5 steps) and 10 min (6 steps) on 4 vCPUs.", "r²SCAN+rVV10 relaxation in a fixed cell (54 atoms, 10 k-points, cell with vacuum, 6 steps): 2.2 min on 16 vCPUs (AMD EPYC).", "r²SCAN+rVV10 single point, 6 runs: from 76 s (18 atoms, 63 k-points) to 10 min (18 atoms, 390 k-points) on 4 vCPUs (Intel Xeon), summing to 24 min.", "r²SCAN+rVV10 single point, 2 runs (cell with vacuum): 1.8 min (54 atoms, 14 k-points) and 3.1 min (36 atoms, 78 k-points) on 16 vCPUs.", "r²SCAN+rVV10 single point with band energies (54 atoms, 14 k-points, bands at 21 k-points, cell with vacuum): 3.1 min on 16 vCPUs (AMD EPYC).", "r²SCAN+rVV10 single point with band energies (18 atoms, 40 k-points, bands at 1 k-point): 47 s on 4 vCPUs (Intel Xeon 6975P-C).", "HSE06 single point with band energies (18 atoms, 24 k-points, bands at 1 k-point): 47 s on 32 vCPUs (AMD EPYC).", "r²SCAN+rVV10 single point with band energies (18 atoms, 24 k-points, bands at 1 k-point): 28 s on 4 vCPUs (AMD EPYC).", "r²SCAN+rVV10 single point with band energies, 3 runs (cell with vacuum): from 3.1 min (54 atoms, 14 k-points, bands at 21 k-points) to 13 min (144 atoms, 4 k-points, bands at 9 k-points) on 16 vCPUs (AMD EPYC), summing to 29 min.", "r²SCAN+rVV10 single point with band energies (108 atoms, 28 k-points, bands at 17 k-points, cell with vacuum): 15 min on 32 vCPUs (AMD EPYC).", "r²SCAN+rVV10 single point, 21 runs: from 23 s (36 atoms, 8 k-points, cell with vacuum) to 10 min (72 atoms, 42 k-points, cell with vacuum) on 16 vCPUs, summing to 58 min.", "r²SCAN+rVV10 single point, 2 runs (108 atoms, 28 k-points, cell with vacuum): 4.9 to 8.6 min each on 32 vCPUs (AMD EPYC).", "HSE06 single point, 3 runs (cell with vacuum): from 2.4 min (36 atoms, 8 k-points) to 26 min (72 atoms, 6 k-points) on 16 vCPUs (AMD EPYC), summing to 32 min.", "r²SCAN+rVV10 relaxation in a fixed cell, 7 runs (cell with vacuum): from 1.7 min (54 atoms, 10 k-points, 5 steps) to 34 min (144 atoms, 4 k-points, 9 steps) on 16 vCPUs (AMD EPYC), summing to 75 min.", "r²SCAN+rVV10 relaxation in a fixed cell (108 atoms, 15 k-points, cell with vacuum, 7 steps): 8.8 min on 32 vCPUs (AMD EPYC).", "Together these used 80 vCPU-hours.", "These runs were for 8 cuts of its faces together."]}}